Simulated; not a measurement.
{"formula": "Rh4SnAs3", "space_group": "Pm", "property": "relaxed structure and formation energy", "method": {"name": "r²SCAN", "program": "dft", "known_error": "On compounds other than oxides and halides in our tests, it missed measured formation enthalpies by 0.06 eV per atom and volumes by 1.6% on average. Its competing phases and elements may have used any of our builds. Put on one zero, their energies agreed within 0.13 meV per atom in nine of ten, but about one magnetic run in fifty ended in another state."}, "notes": ["A learned potential took the relaxation's first steps, and DFT finished it. No distortion of lower symmetry was looked for, except any that an order of spins or orbitals brings, so the crystal may be unstable against one.", "The values with spin–orbit coupling rest on a further run, with no atom moved. All the others leave it out.", "The hull is built from a list of measured and predicted phases of these elements, in the same method. Most of those were relaxed by a learned potential and then loosely by DFT, which in a few left the potential's cell as it was.", "In our tests the cohesive energies of 22 transition metals missed by 0.4 eV per atom on average, and a compound carries its elements' errors in proportion.", "The states at the Fermi level are averaged over about 0.1 eV.", "A label such as Rh1 counts that element's sites, in the structure's order.", "The formation energy is relative to fcc Rh, grey Sn and black As (not its usual form).", "Our list of phases has no other structure of this formula, so none was compared.", "r²SCAN puts grey tin, the reference for Sn, about 0.1 eV per atom too far below white tin, the metal (against the real difference in Mehl et al., arXiv:2010.07168). So a metal's formation energy can be about 0.1 eV too high for each Sn atom, as our fit to measured intermetallics also finds, with a wide scatter. That changes its energy above the hull only where elemental Sn is a competing phase."], "values": {"formation_energy_eV_per_atom": -0.531, "energy_above_hull_meV_per_atom": 32, "cohesive_energy_eV_per_atom": 4.74, "band_gap_eV": 0.0, "states_at_fermi_level_per_eV_per_atom": 0.42, "unenhanced_sommerfeld_coefficient_mJ_per_K2_per_mol_of_atoms": 1.0, "density_g_per_cm3": 9.63, "volume_Å3_per_atom": 16.27, "magnetic_order": "none", "formation_energy_with_spin_orbit_eV_per_atom": -0.527, "band_gap_with_spin_orbit_eV": 0.0, "states_at_fermi_level_with_spin_orbit_per_eV_per_atom": 0.43, "dimensions_of_bonding": 3, "is_polar": true, "nearest_neighbours_Å": {"Rh–As": 2.4, "Rh–Sn": 2.61}, "neighbours": {"Rh1 and Rh2": "5 As at 2.45 to 2.63 Å, 1 Sn at 2.61 to 2.70 Å and 4 Rh at 2.85 to 3.15 Å", "Rh3": "4 As (1 at 2.40, 2 at 2.56 and 1 at 2.76 Å), 2 Sn at 2.61 Å and 4 Rh (1 at 2.83, 2 at 2.95 and 1 at 3.10 Å)", "Rh4": "4 As (1 at 2.42, 2 at 2.49 and 1 at 2.73 Å), 2 Sn at 2.68 Å and 4 Rh (1 at 2.83, 1 at 3.10 and 2 at 3.15 Å)", "Sn": "6 Rh (3 at 2.61, 2 at 2.68 and 1 at 2.70 Å) and 2 As at 3.07 Å [2 more As at 3.50 Å]", "As1": "6 Rh at 2.45 to 2.56 Å", "As2": "6 Rh at 2.42 to 2.76 Å and 2 Sn at 3.07 Å", "As3": "6 Rh at 2.40 to 2.73 Å"}, "shortest_distances_of_other_pairs_Å": {"Sn–Sn": 3.66}, "lowest_mixture_of_other_formulas": [{"formula": "Rh2SnAs", "space_group": "P2_1/c", "share_of_atoms": 0.5, "formation_energy_eV_per_atom": -0.579, "structure_is_from": "Alexandria"}, {"formula": "RhAs2", "space_group": "P2_1/c", "share_of_atoms": 0.25, "formation_energy_eV_per_atom": -0.568, "structure_is_from": "the Materials Project"}, {"formula": "Rh2As", "space_group": "Fm-3m", "share_of_atoms": 0.25, "formation_energy_eV_per_atom": -0.525, "structure_is_from": "the Materials Project"}], "energy_above_that_mixture_meV_per_atom": 32}, "structure": {"cell": {"a": 5.711, "b": 3.66, "c": 6.226, "beta": 90.17}, "sites": [["Rh", "1a", 0, 0, 0], ["Rh", "1a", 0.4894, 0, 0.9103], ["Rh", "1b", 0.0038, 0.5, 0.3709], ["Rh", "1b", 0.48, 0.5, 0.4985], ["Sn", "1a", 0.8023, 0, 0.6063], ["As", "1a", 0.3007, 0, 0.2813], ["As", "1b", 0.1897, 0.5, 0.7811], ["As", "1b", 0.6961, 0.5, 0.1081]], "relaxed_in": "r²SCAN", "before_relaxation": {"source": "a calculated one from the Open Quantum Materials Database", "space_group": "Pm", "cell": {"a": 5.766, "b": 3.669, "c": 6.295, "beta": 90.03}, "sites": [["Rh", "1a", 0, 0, 0], ["Rh", "1a", 0.4886, 0, 0.9086], ["Rh", "1b", 0.006, 0.5, 0.3698], ["Rh", "1b", 0.4816, 0.5, 0.4986], ["Sn", "1a", 0.8042, 0, 0.6068], ["As", "1a", 0.3025, 0, 0.2801], ["As", "1b", 0.1911, 0.5, 0.7816], ["As", "1b", 0.6956, 0.5, 0.1088]]}}, "notes_on_the_results": {"notes": ["Through their 5 As, Rh1 and Rh2 each share a face with 1 Rh, edges with 5 Rh, and corners with 12 Rh (Rh–As–Rh 77 to 134°). Through their 4 As, Rh3 and Rh4 each share a face with 1 Rh, edges with 2 Rh, and corners with 13 Rh (Rh–As–Rh 74 to 133°). That count leaves out Sn.", "The relaxed crystal is itself among the listed phases, one from OQMD.", "No lower state came from starting with parallel spins."]}, "run_times": {"relaxation_and_ground_state": ["The learned potential PET-MAD, first guess at the structure, which DFT may not use (8 atoms): 14 s on 4 vCPUs (AMD EPYC).", "r²SCAN single point, 4 runs (8 atoms): from 16 s (240 k-points, light settings) to 37 s (240 k-points, spin-polarised, light settings) on 4 vCPUs (AMD EPYC), summing to 1.7 min.", "r²SCAN single point (8 atoms, 700 k-points): 14 s on 16 vCPUs (AMD EPYC).", "r²SCAN relaxation, 2 runs (8 atoms): 14 s (294 k-points, 6 steps) and 38 s (700 k-points, 7 steps) on 16 vCPUs (AMD EPYC).", "r²SCAN single point with band energies (8 atoms, 350 k-points, bands at 454 k-points): 15 s on 16 vCPUs (AMD EPYC).", "r²SCAN single point with density of states (8 atoms, 160 k-points, 1,280-point k-mesh for the density of states): 11 s on 16 vCPUs (AMD EPYC).", "r²SCAN+SOC single point with density of states (8 atoms, 160 k-points, 1,280-point k-mesh for the density of states): 50 s on 16 vCPUs (AMD EPYC).", "Together these used 46 vCPU-minutes."]}}